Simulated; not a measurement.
{"formula": "C4H8MgN2O8S", "space_group": "P-1", "property": "Bader charges", "method": {"name": "r²SCAN+rVV10, with Bader's analysis of the density", "program": "our DFT code", "known_error": "In our tests on over 100 crystals, our DFT code's and VASP's mean charges of an element differed by 0.01 e in the median, and by about 0.3 e at most, in perchlorates, where our DFT code's match a calculation with all the electrons."}, "notes": ["Sites are numbered by element in the order of the structure's list, and are given only where an element's atoms differ by 0.05 e or more.", "A Bader charge is not an oxidation state: in a salt it's usually smaller, and in an alloy it also counts how the atoms share the space.", "Our own script averages the atoms' charges, and gives any maximum of the density on a bond between two like atoms of a non-metal or metalloid to those atoms.", "The remaining notes are on the crystal's structure and ground state.", "In a crystal of molecules, the gap in r²SCAN+rVV10 was typically 35 to 45% narrower than by G₀W₀ in our tests."], "structure": {"cell": {"a": 7.834, "b": 7.904, "c": 9.151, "alpha": 104.35, "beta": 90.48, "gamma": 117.18}, "sites": [["N", "2i", -0.0034, 0.2382, 0.4971], ["N", "2i", 0.3084, 0.7491, 0.4663], ["H", "2i", 0.0126, 0.199, 0.1004], ["H", "2i", 0.1954, 0.413, 0.1492], ["H", "2i", 0.2498, 0.2644, 0.4638], ["H", "2i", 0.2478, 0.1098, 0.879], ["H", "2i", 0.38, 0.4912, 0.784], ["H", "2i", 0.3781, 0.0178, 0.9031], ["H", "2i", 0.3991, 0.6357, 0.9416], ["H", "2i", 0.4515, 0.2622, 0.4754], ["Mg", "2i", 0.3014, 0.1445, 0.1767], ["C", "2i", 0.0596, 0.7846, 0.3699], ["C", "2i", 0.0533, 0.18, 0.7407], ["C", "2i", 0.2357, 0.7769, 0.3486], ["C", "2i", 0.3361, 0.7935, 0.2084], ["O", "2i", 0.0405, 0.8996, 0.1625], ["O", "2i", 0.1337, 0.2824, 0.1693], ["O", "2i", 0.2282, 0.2292, 0.7318], ["O", "2i", 0.2685, 0.0348, 0.9419], ["O", "2i", 0.325, 0.6387, 0.1222], ["O", "2i", 0.3528, 0.2583, 0.4076], ["O", "2i", 0.4262, 0.9642, 0.1896], ["O", "2i", 0.4364, 0.6319, 0.839], ["S", "2i", 0.1639, 0.7382, 0.5962]], "relaxed_in": "r²SCAN+rVV10", "starting_structure": "a calculated one from the Materials Cloud three-dimensional crystals database, as copied in the data set Massive Atomic Diversity"}, "values": {"mean_charges_e": {"N": -1.34, "H": 0.64, "Mg": 1.78, "C": 1.19, "O": -1.3, "S": 1.42}, "charges_of_unlike_sites_e": {"C1": 0.57, "C2": 1.8, "C3": 0.57, "C4": 1.82, "O1": -1.32, "O2": -1.3, "O3": -1.27, "O4": -1.3, "O5": -1.25, "O6": -1.3, "O7": -1.31, "O8": -1.31}, "mean_basin_volumes_Å3": {"N": 15.9, "H": 1.8, "Mg": 4.6, "C": 6.5, "O": 17.2, "S": 19.7}}, "ground_state": {"method": "r²SCAN+rVV10", "program": "our DFT code", "energy_above_hull_meV_per_atom": 133, "magnetic_order": "none"}, "notes_on_the_results": {"notes": ["The basins leave out 3% of the cell, where the density is under 0.001 electrons per bohr³."]}, "run_times": {"this_property": ["Our DFT code, r²SCAN+rVV10 single point with Bader charges (48 atoms, 80 k-points): 42 s on 16 vCPUs (Intel Xeon)."]}}